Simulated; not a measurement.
{"formula": "NaTlSrCl6", "space_group": "P-31c", "property": "effective masses", "method": {"name": "r²SCAN+rVV10 without spin–orbit coupling or phonons, as the bare bands' conductivity masses, averaged over each edge's carriers at 300 K", "program": "The DFT code and BoltzTraP2 26.3.1", "known_error": "We have no test on bands as narrow as its holes', whose masses depend strongly on the functional, and whose real carriers often hop as small polarons, while in our tests the electrons' masses of 12 semiconductors were 8% off HSE06's."}, "notes": ["A carrier's mass is the harmonic mean over directions.", "The distance to the next band is the least at one k-point, among the states within 0.1 eV of the edge.", "A density-of-states mass gives the effective density of states at 300 K, and can lie under the conductivity mass where a band isn't parabolic.", "The remaining notes are on the crystal's structure and ground state.", "The gap of a halide in r²SCAN+rVV10 is typically 25 to 35% too narrow, by our tests."], "values": {"electron_mass_mₑ": 1.4, "electron_masses_by_direction_mₑ": {"in the ab plane": 1.5, "along c": 1.2}, "electron_density_of_states_mass_mₑ": 1.2, "effective_density_of_conduction_states_at_300_K_per_cm3": 3.2e+19, "conduction_bottom_at": "Γ", "distance_to_the_next_conduction_band_eV": 0.17, "hole_mass_mₑ": 4.2, "hole_masses_by_direction_mₑ": {"in the ab plane": 14, "along c": 1.7}, "hole_density_of_states_mass_mₑ": 8.3, "effective_density_of_valence_states_at_300_K_per_cm3": 6e+20, "valence_top_at": "Γ", "distance_to_the_next_valence_band_eV": 0.0}, "structure": {"cell": {"a": 7.011, "c": 11.819}, "sites": [["Na", "2b", 0, 0, 0], ["Tl", "2c", "1/3", "2/3", 0.25], ["Sr", "2d", "2/3", "1/3", 0.25], ["Cl", "12i", 0.031, 0.3591, 0.1237]], "relaxed_in": "r²SCAN+rVV10", "starting_structure": "a calculated one from the Alexandria database"}, "ground_state": {"method": "r²SCAN+rVV10", "program": "dft", "energy_above_hull_meV_per_atom": 39, "magnetic_order": "none"}, "run_times": {"this_property": ["r²SCAN+rVV10 single point with band energies, 5 runs (18 atoms, 32 k-points): from 15 s (bands at 24 k-points) to 48 s (bands at 320 k-points) on 16 vCPUs (Intel Xeon), summing to 2.6 min.", "BoltzTraP2, band interpolation and Boltzmann transport (18 atoms, 12 bands, 385 irreducible k-points): 6 s on 4 vCPUs (AMD EPYC).", "Together these used 43 vCPU-minutes."]}}